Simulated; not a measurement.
{"formula": "Rb3Ce2SnS6", "space_group": "C2/m", "property": "electric field gradients and quadrupole couplings", "method": {"name": "r²SCAN+rVV10", "program": "dft", "known_error": "In our tests on 74 crystals, none a known magnet or with a U, 83 quadrupole couplings lay typically 10% from the measured ones, but small ones can be far off, and in four salts with nearly degenerate d orbitals Fe's Mössbauer splittings were mostly 1.6 to 3 times too large."}, "notes": ["The gradients are for atoms at rest. Vzz is the tensor's principal value of largest size. A coupling is the size of eQVzz/h, for the isotope's tabulated quadrupole moment Q (Stone, IAEA, INDC(NDS)-0833, 2021). A site's number counts its element's sites in the structure's order.", "Spin–orbit coupling is left out, which can move the gradients at and beside Ce and Sn. In our tests it moved some heavy elements' by next to nothing, and Bi's in Bi₂Se₃ by over half.", "The gradients are those of the magnetic state, whose order, uneven filling of the orbitals or slight distortion can give a site a gradient or an asymmetry that the structure's symmetry forbids. Where it makes a site's atoms differ, the largest is given. An NQR line leaves out the hyperfine field of that order, which would split it.", "The remaining notes are on the crystal's structure and ground state.", "r²SCAN leaves the 4f electron of trivalent Ce at the Fermi level, which can make an insulator a metal. A partly filled 4f shell has several states in r²SCAN, and a calculation can end in one that is up to 0.1 eV per atom above the lowest.", "r²SCAN+rVV10 can give a metal moments that are too large, or that the real one lacks, and can choose the wrong order."], "caution": "Some of these results are doubtful; see the notes after them.", "values": {"sites": {"Rb1": {"Vzz_1e21_V_per_m2": -5.6, "asymmetry": 0.14, "Vzz_axis": "at 37° to its shortest bond (to S)", "isotope": "87Rb", "quadrupole_coupling_size_MHz": 18.1, "highest_NQR_line_MHz": 9.07}, "Rb2": {"Vzz_1e21_V_per_m2": -5.43, "asymmetry": 0.06, "Vzz_axis": "at 44° to its shortest bond (to S)", "isotope": "87Rb", "quadrupole_coupling_size_MHz": 17.5, "highest_NQR_line_MHz": 8.77}, "Ce": {"Vzz_1e21_V_per_m2": null}, "Sn": {"Vzz_1e21_V_per_m2": -0.45, "asymmetry": 0.32}, "S1": {"Vzz_1e21_V_per_m2": 3.77, "asymmetry": 0.04, "isotope": "33S", "quadrupole_coupling_size_MHz": 6.33, "highest_NQR_line_MHz": 3.16}, "S2": {"Vzz_1e21_V_per_m2": 3.78, "asymmetry": 0.07, "isotope": "33S", "quadrupole_coupling_size_MHz": 6.34, "highest_NQR_line_MHz": 3.17}}}, "structure": {"cell": {"a": 7.282, "b": 12.598, "c": 7.9, "beta": 107.81}, "sites": [["Rb", "2a", 0, 0, 0], ["Rb", "4g", 0, 0.3397, 0], ["Ce", "4h", 0, 0.1672, 0.5], ["Sn", "2d", 0, 0.5, 0.5], ["S", "4i", 0.2189, 0, 0.6948], ["S", "8j", 0.2392, 0.3268, 0.6976]], "relaxed_in": "r²SCAN+rVV10", "starting_structure": "a calculated one from the Alexandria database"}, "ground_state": {"method": "r²SCAN+rVV10", "program": "dft", "energy_above_hull_meV_per_atom": 27, "magnetic_order": "antiferromagnetic", "kind_of_order_is_decided_in_this_method": false}, "notes_on_the_results": {"notes": ["In 10²¹ V/m², Vzz comes out as +5.61 (asymmetry 0.00) at Ce. That isn't given as a value, since the f shell may be partly filled, and this calculation can't be relied on for which of its orbitals are filled.", "At Sn, S1 and S2, a coarser mesh of k-points may change the gradient by up to a quarter, or by 0.04 × 10²¹ V/m² where it is small.", "The remaining notes are on the crystal's structure and ground state.", "The magnetic order is undecided, since the states that were compared may fill their orbitals differently.", "The ground state's Fermi level lies less than 0.1 eV above a gap of about 0.3 eV, with 2 electrons between them for every 24 atoms, and less than 0.1 eV below a gap of about 0.7 eV, with 2 holes between them for every 24 atoms."]}, "run_times": {"this_property": ["r²SCAN+rVV10 single point with electric field gradients, 2 runs (24 atoms, spin-polarised): 7.9 min (320 k-points) and 9.1 min (147 k-points) on 16 vCPUs."]}}